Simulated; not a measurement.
{"formula": "C8H5F3OS", "space_group": "P2_1/c", "property": "orbital make-up of the electronic states", "method": {"name": "r²SCAN+rVV10, with Löwdin's projections of the states", "program": "our DFT code", "known_error": "In our tests on 61 crystals, our DFT code and VASP agreed within 0.05 eV on a centre and 1 point on a share nine times in ten, but another choice of orbitals often changes a share by 10 to 60% of itself, and typically moves a centre by 0.1 eV, or by 0.3 for an early metal's d and 0.7 for a metal's p."}, "notes": ["Our DFT code projects the states on free atoms' orbitals, made orthogonal by Löwdin's method, and our own script averages over energy, so counts and shares are approximate.", "A shell's centre is the mean energy of the middle 80% of its filled states, over all its element's atoms, and its marks are the means around their 10% and 90% points. Its count includes its share of the bonds, so a formally empty shell has one too.", "What a shell has below the lowest energy that is counted, as in the 2s bands of N, O and F, is left out, so its count can be short.", "Energies are from the valence-band top, and states are counted down to −12 eV. A shell may have gaps between its marks, so its centre is a mean and needn't be a level. Weight in a distant band can pull a mark far out, and the centre too.", "The shares of the highest filled and the lowest empty state are means over any states that are degenerate with them. Those within 0.3 eV can differ, since a flatter band nearby can outweigh that state.", "The rest of the states lies in shells that aren't named, such as most elements' outer s, or in no orbital, as between the atoms.", "The remaining notes are on the crystal's structure and ground state.", "In a crystal of molecules, the gap in r²SCAN+rVV10 was typically 35 to 45% narrower than by G₀W₀ in our tests."], "caution": "The crystal's structure or ground state is in some doubt; see the notes after the results.", "values": {"filled_shells": {"C 2p": {"electrons_per_atom": 2.6, "centre_eV": -4.35, "lower_mark_eV": -9.3, "upper_mark_eV": -0.4}, "H 1s": {"electrons_per_atom": 0.7, "centre_eV": -4.96, "lower_mark_eV": -9.0, "upper_mark_eV": -2.3}, "O 2p": {"electrons_per_atom": 4.5, "centre_eV": -3.59, "lower_mark_eV": -6.6, "upper_mark_eV": -0.6}, "S 3p": {"electrons_per_atom": 3.9, "centre_eV": -2.49, "lower_mark_eV": -6.9, "upper_mark_eV": -0.2}, "F 2p": {"electrons_per_atom": 5.1, "centre_eV": -5.8, "lower_mark_eV": -9.4, "upper_mark_eV": -4.0}}, "shares_within_0.3_eV_of_the_valence_band_top_percent": {"C 2p": 72, "S 3p": 18, "O 2p": 7, "F 2p": 1, "the rest": 2}, "shares_within_0.3_eV_of_the_conduction_band_bottom_percent": {"C 2p": 53, "O 2p": 25, "S 3p": 11, "F 2p": 4, "the rest": 7}, "shares_of_the_highest_filled_state_percent": {"C 2p": 72, "S 3p": 18, "O 2p": 7, "F 2p": 1, "the rest": 2}, "shares_of_the_lowest_empty_state_percent": {"C 2p": 54, "O 2p": 23, "S 3p": 10, "F 2p": 4, "H 1s": 1, "the rest": 8}}, "structure": {"cell": {"a": 7.83, "b": 5.524, "c": 19.035, "beta": 102.06}, "sites": [["C", "4e", 0.1574, 0.1783, 0.2784], ["C", "4e", 0.184, 0.1746, 0.2084], ["C", "4e", 0.1993, 0.6049, 0.0565], ["C", "4e", 0.2162, 0.1272, 0.8233], ["C", "4e", 0.2444, 0.667, 0.9831], ["C", "4e", 0.2711, 0.1326, 0.6842], ["C", "4e", 0.3022, 0.565, 0.2984], ["C", "4e", 0.3317, 0.5626, 0.229], ["H", "4e", 0.0882, 0.0303, 0.2975], ["H", "4e", 0.1372, 0.0248, 0.1728], ["H", "4e", 0.1928, 0.1245, 0.8773], ["H", "4e", 0.3461, 0.7182, 0.3331], ["H", "4e", 0.4012, 0.7099, 0.2097], ["O", "4e", 0.0981, 0.7309, 0.0796], ["S", "4e", 0.3171, 0.1461, 0.5972], ["F", "4e", 0.1032, 0.7417, 0.9363], ["F", "4e", 0.3124, 0.0225, 0.4545], ["F", "4e", 0.3623, 0.6535, 0.4921]], "relaxed_in": "r²SCAN+rVV10", "starting_structure": "a measured one from the Crystallography Open Database"}, "ground_state": {"method": "r²SCAN+rVV10", "program": "our DFT code", "energy_above_hull_meV_per_atom": 290, "magnetic_order": "none"}, "notes_on_the_results": {"notes": ["The remaining notes are on the crystal's structure and ground state.", "The crystal's relaxation moved far from the starting structure.", "Its volume ends 8% smaller than in the measured structure from which it began. The calculation leaves out thermal and zero-point expansion."]}, "run_times": {"this_property": ["Our DFT code, r²SCAN+rVV10 single point with density of states (72 atoms, 60 k-points, 240-point k-mesh for the density of states): 4.6 min on 16 vCPUs (Intel Xeon)."]}}